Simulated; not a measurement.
{"formula": "AgSb5", "space_group": "Cmmm", "property": "orbital make-up of the electronic states", "method": {"name": "r²SCAN+rVV10, with Löwdin's projections of the states", "program": "our DFT code", "known_error": "In our tests on 61 crystals, our DFT code and VASP agreed within 0.05 eV on a centre and 1 point on a share nine times in ten, but another choice of orbitals often changes a share by 10 to 60% of itself, and typically moves a centre by 0.1 eV, or by 0.3 for an early metal's d and 0.7 for a metal's p."}, "notes": ["Our DFT code projects the states on free atoms' orbitals, made orthogonal by Löwdin's method, and our own script averages over energy, so counts and shares are approximate.", "A shell's centre is the mean energy of the middle 80% of its filled states, over all its element's atoms, and its marks are the means around their 10% and 90% points. Its count includes its share of the bonds, so a formally empty shell has one too.", "Energies are from the Fermi level, and states are counted down to −12 eV, or −17 for Sb 5s and Sb 5p. A shell may have gaps between its marks, so its centre is a mean and needn't be a level. Weight in a distant band can pull a mark far out, and the centre too.", "Densities of states are of both spins, and are converged to about 5%, except beside narrow peaks and in dips. Those at the Fermi level are averaged over about 0.1 eV, so beside a steep edge they take in its tail.", "The rest of the states lies in shells that aren't named, such as most elements' outer s, or in no orbital, as between the atoms. Most metals' empty p shells aren't projected on, so their neighbours' counts and shares take in part of that weight.", "These states are calculated without spin–orbit coupling, which would split Sb 5p."], "structure": {"cell": {"a": 4.289, "b": 12.796, "c": 5.976}, "sites": [["Ag", "2a", 0, 0, 0], ["Sb", "2d", 0, 0, 0.5], ["Sb", "4i", 0, 0.3322, 0], ["Sb", "4j", 0, 0.3329, 0.5]], "relaxed_in": "r²SCAN+rVV10", "starting_structure": "a calculated one from the Alexandria database"}, "values": {"filled_shells": {"Ag 4d": {"electrons_per_atom": 9.8, "centre_eV": -4.62, "lower_mark_eV": -5.1, "upper_mark_eV": -3.7}, "Sb 5s": {"electrons_per_atom": 1.8, "centre_eV": -9.21, "lower_mark_eV": -11.9, "upper_mark_eV": -3.7}, "Sb 5p": {"electrons_per_atom": 3.3, "centre_eV": -3.22, "lower_mark_eV": -8.0, "upper_mark_eV": -0.7}}, "states_at_the_fermi_level_per_eV_per_atom": 0.37, "mean_states_per_eV_per_atom_in_ranges_from_the_fermi_level": {"−1.5 to 0 eV": 0.5, "−0.3 to 0 eV": 0.42, "0 to 0.3 eV": 0.35, "0 to 1.5 eV": 0.43}, "shares_at_the_fermi_level_percent": {"Sb 5p": 79, "Sb 5s": 11, "Ag 4d": 2, "the rest": 8}, "states_at_the_fermi_level_per_eV_per_atom_of_its_element": {"Ag 4d": 0.051, "Sb 5s": 0.049, "Sb 5p": 0.35}}, "ground_state": {"method": "r²SCAN+rVV10", "program": "our DFT code", "energy_above_hull_meV_per_atom": 103, "magnetic_order": "none"}, "notes_on_the_results": {"notes": ["Within 1.5 eV of the Fermi level the density of states, per eV and atom and averaged over about 0.1 eV, is highest (0.58) at the lower end of that range. Within 1.5 eV of the Fermi level it is lowest (0.34) at +0.15 eV."]}, "run_times": {"this_property": ["Our DFT code, r²SCAN+rVV10 single point with density of states (6 atoms, 486 k-points, 2,816-point k-mesh for the density of states): 32 s on 16 vCPUs (Intel Xeon)."]}}